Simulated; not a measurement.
{"fragment": "CH2CCH2", "formula": "C3H4", "face": "δ-Ni₂Si(100)", "about": "Part of a network of reactions for the thermal atomic layer deposition of Ni2Si on itself. The slab was cut from the crystal at rev-vdW-DF2's lattice (a = 5.016, b = 3.715, c = 7.040 Å), and is 6.9 Å thick, with its lowest 44% of atoms held and Ni outermost. In rev-vdW-DF2 it had the lowest surface energy, by only 1 to 3%, of 57 endings of 9 low-index faces that aren't polar, each in its smallest cell, at chemical potentials midway between those of the film's equilibria with its two neighbouring solids. In rev-vdW-DF2's tests of this slab with Cl, CO and an adatom, a finer k-mesh than the energies' moved an energy of adsorption by up to 0.007 eV (0.5%), a wider cell (where the site was the same) by 0.009 eV (0.7%), and more held layers by 0.07 eV (5.0%), where the percentages are of those energies' mean size. The film is taken to be this form of the crystal, though it may grow in another, or be amorphous.", "method": "Plane-wave PAW DFT. rev-vdW-DF2 made the structures and vibrations, from starts that learned potentials proposed, and r²SCAN+rVV10, optB88-vdW and RPBE are single points on those structures. optB88-vdW is close kin to rev-vdW-DF2, so their agreement shows little, and RPBE has no dispersion, so it binds large fragments too weakly. A star marks what is adsorbed. Each fragment is alone in its cell on a clean face, where a film that grows is crowded and rough. Energies are electronic, with no zero-point energy unless they say so. The slab is Ni48Si24, with its lowest 32 atoms held, in a cell of 1.05 nm² by 22.5 Å, with a dipole correction. Its k-mesh is 2×2 shifted for structures and 3×3 for energies, which are extrapolated from a Gaussian smearing of 0.2 eV. Each energy had a search for lower electronic states. rev-vdW-DF2's also tested for a magnet, and the other methods have spin only where it found one. Free molecules and solids were relaxed in rev-vdW-DF2 too, in cells and meshes of their own, and each method has one cutoff for them and the slab. Atoms count as bonded within 1.22 times the sum of their covalent radii plus 0.1 Å, and hollows of different stacking aren't told apart. Wavenumbers are with the slab held still, so by the reduced mass the stretch of a bond to one of its atoms is too low, by up to about half where that atom is much the lighter.", "search": "The learned potential PET-MAD relaxed 112 starts, which were made by docking it at random sites. It then tried 64 changes to the lowest. Another learned potential relaxed 144 more starts. DFT relaxed 5 of the proposed structures.", "known_errors": ["Against 9 binding energies of H, O and small molecules on Ru, Rh and Ir, derived from measurements, the mean absolute error was 0.33 eV (29% of the mean size) in rev-vdW-DF2, 0.49 (43%) in r²SCAN+rVV10, 0.33 (29%) in optB88-vdW and 0.29 (25%) in RPBE. In rev-vdW-DF2, all of them were too strong. RPBE's error is mostly that of NH₃ and two alkanes, which it binds too weakly or not at all. In rev-vdW-DF2, 7 differences between them of over 0.2 eV (0.61 on average) were 25% off, and 100% had the right sign. So rev-vdW-DF2 missed our pass mark (0.2 eV and 25%, with differences under 50% off and 85% right in sign). Trends between faces are barely tested. No measured case had a halogen, a precursor or a large ligand, or was on Mo or a compound.", "A random 75 early fragments were searched again, about three times as hard and from another seed. In rev-vdW-DF2 that found a state over 0.1 eV lower (3% of a mean formation energy) in 6 of them, by at most 0.8 eV. The larger ones among them had had about 50 to 65 starts on PET-MAD, where later ones have 112."], "first_starts_that_became_something_else_on_PET-MAD": {"cyclo[CCH2CH2]*": 1}, "adsorption_energy_eV": {"reaction": "CH2CCH2(g) → CH2CCH2*", "rev-vdW-DF2": -1.75, "r²SCAN+rVV10": -1.97, "optB88-vdW": -1.63, "RPBE": -0.88, "range": "1.09 eV, 70% of their mean size (0.34 eV without RPBE)", "signs": "agree"}, "formation_energy_eV": {"reaction": "3 CH4(g) → CH2CCH2* + 4 H2(g)", "rev-vdW-DF2": 2.95, "r²SCAN+rVV10": 3.23, "optB88-vdW": 3.02, "RPBE": 3.96, "range": "1.01 eV, 31% of their mean size (0.28 eV without RPBE)", "signs": "agree"}, "desorption": {"about": "Whole, by detailed balance with an ideal gas, assuming that every collision sticks with no barrier, on 15 sites a nm². It may react sooner. The adsorbate's atoms vibrate harmonically on a rigid slab, with imaginary modes and those under 50 cm⁻¹ raised to that, which understates the entropy of what is loosely bound.", "°C": [200, 300, 400], "rev-vdW-DF2_zero_point_change_on_adsorbing_eV": 0.06, "free_energy_of_adsorption_at_10_Pa_eV": {"rev-vdW-DF2": [-0.45, -0.19, 0.07], "r²SCAN+rVV10": [-0.67, -0.41, -0.15], "optB88-vdW": [-0.33, -0.07, 0.19], "RPBE": [0.42, 0.68, 0.94]}, "log10_rate_constant_per_s": {"rev-vdW-DF2": [-0.7, 2.4, 4.6], "r²SCAN+rVV10": [-3.0, 0.5, 2.9], "optB88-vdW": [0.6, 3.5, 5.5], "RPBE": [8.6, 10.1, 11.1], "range": [11.6, 9.6, 8.2], "range_without_RPBE": [3.6, 3.0, 2.6]}}, "in_rev-vdW-DF2": {"bonded": "C to 1 Ni (×2); C to 2 Ni", "bonds_to_the_slab_Å": {"C1–Ni(s)": [2.09], "C4–Ni(s)": [2.0, 2.04], "C5–Ni(s)": [2.07]}, "own_bonds_Å": {"C1–H2": 1.09, "C1–H3": 1.1, "C1–C4": 1.39, "C4–C5": 1.4, "C5–H6": 1.09, "C5–H7": 1.1}, "bader_charge_e": -0.29, "bader_charges_e": {"C1": -0.09, "H2": 0.05, "H3": 0.05, "C4": -0.29, "C5": -0.1, "H6": 0.04, "H7": 0.05}, "work_function_eV": {"clean": 4.95, "with_it": 4.55}, "d_band_centre_of_the_bonded_atoms_when_clean_eV": -1.33, "largest_move_of_a_slab_atom_Å": 0.48, "wavenumbers_cm-1": "98 182 197 246 311 363 415 628 725 844 881 947 963 1022 1374 1409 1548 2980 2994 3054 3071", "poses_and_their_eV_above_it_on_the_structures_mesh": [["C to 1 Ni (×2); C to 2 Ni", 0.0], ["C to 2 Ni (×2); C to 1 Ni", 0.15], ["C to 1 Ni (×2); C to 1 Ni and 1 Si", 0.19], ["C to 1 Ni; C to 2 Ni and 1 Si (×2)", 0.21], ["C to 2 Ni and 1 Si (×2); C to 1 Ni", 0.31]], "structure_Å": "C1 0.00 0.00 1.87; H2 0.70 0.81 1.65; H3 0.21 -0.57 2.78; C4 -1.28 -0.05 1.35; C5 -2.61 -0.23 1.74; H6 -3.17 -1.15 1.52; H7 -2.96 0.30 2.63; Ni(s) -0.07 -1.11 0.10; Ni(s) -2.43 1.02 0.10"}, "run_times": ["a search for a fragment's poses with the learned potential PET-MAD (79 atoms): 677 s on 16 vCPUs (Intel Xeon).", "relaxations with a learned potential, and not DFT (79 atoms): 14 s on one shared H100.", "rev-vdW-DF2 relaxation of a slab, 6 runs (72 to 79 atoms): 23 to 181 s each on 16 vCPUs (AMD EPYC, Intel Xeon).", "rev-vdW-DF2 single point on a slab, with a search for lower electronic states, 3 runs (72 to 79 atoms): 21 to 235 s each on 16 vCPUs (AMD EPYC).", "r²SCAN+rVV10 single point on a slab, with a search for lower electronic states, 2 runs (72 to 79 atoms): 89 to 129 s each on 16 vCPUs (AMD EPYC).", "optB88-vdW single point on a slab, with a search for lower electronic states, 2 runs (72 to 79 atoms): 32 to 37 s each on 16 vCPUs (AMD EPYC).", "RPBE single point on a slab, with a search for lower electronic states, 2 runs (72 to 79 atoms): 26 to 73 s each on 16 vCPUs (AMD EPYC).", "rev-vdW-DF2 force constants of an adsorbate by finite differences in the DFT code, 2 runs (79 atoms): 387 to 456 s each on 16 vCPUs (AMD EPYC, Intel Xeon)."]}